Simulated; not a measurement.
{"formula": "Tb3Cu3Sb4", "space_group": "I-43d", "property": "point defect", "of": {"defect": "Tb vacancy"}, "method": {"name": "r²SCAN supercell at one k-point, searched from several starting structures in PBEsol, corrected for its size, and set against HSE06's band edges", "program": "VASP 6.6.1, with our DFT code for the band edges and the permittivity, and pydefect 0.10.1 for the correction"}, "notes": ["Charges from +1 to −3 were calculated, in a supercell of 60 atoms whose images lie 9.6 Å apart. There, at one mean-value k-point, away from Γ, VASP relaxed 21 defect structures with PBEsol, and then, with r²SCAN, the best at each charge that the defect held. A relaxation stops, often at its first step in the second functional, once it is predicted to gain under 4 meV more in the first or 8 meV in the second, and that gain is counted. One that runs out of steps may have up to 50 meV left. The size correction (after Kumagai and Oba) uses a static permittivity of 27, from our DFT code's perturbation theory with r²SCAN. That functional gives this crystal a direct gap of only 0.46 eV, so the permittivity is a rough one, from a coarse k-mesh that avoids the points of high symmetry.", "At a charge of −1 or above, the vacancy's holes can bond the anions around it in many ways. So further starting structures brought those anions together, or moved one towards the empty site. The most promising new structures, if any, were also relaxed in r²SCAN, and count where it finds them clearly lower. A still lower one isn't ruled out.", "The remaining notes are on the crystal's structure and ground state.", "Tb is calculated as trivalent, with its 4f electrons held in the core, so their moment and levels are left out. Its PAW file is pslibrary's, regenerated with an added f projector that was set by agreement with VASP.", "With spin–orbit coupling a gap in r²SCAN is usually too narrow, so it needn't be nearer the real one than the gap without.", "The ground state's values with spin–orbit coupling are our DFT code's without it, plus the changes that VASP finds in r²SCAN, since our DFT code can't add it with our PAW files that hold 4f electrons in the core."], "caution": "Some of these results are doubtful; see the notes after them.", "structure": {"cell": {"a": 9.564}, "sites": [["Tb", "12a", 0.375, 0, 0.25], ["Cu", "12b", 0.875, 0, 0.25], ["Sb", "16c", 0.0787, 0.0787, 0.0787]], "relaxed_in": "r²SCAN", "starting_structure": "a calculated one from the Materials Project"}, "values": {"host_band_gap_eV": 0.58, "stable_charges": [0, -1, -2, -3], "transition_levels": [{"charges": "0/-1", "above_valence_band_eV": 0.01, "below_conduction_band_eV": 0.56, "kind": "shallow acceptor"}, {"charges": "-1/-2", "above_valence_band_eV": 0.05, "below_conduction_band_eV": 0.52, "kind": "shallow acceptor"}, {"charges": "-2/-3", "above_valence_band_eV": 0.12, "below_conduction_band_eV": 0.46, "kind": "shallow acceptor"}], "formation_energy_with_fermi_level_at_valence_band_top_eV": {"0": 2.24, "-1": 2.26, "-2": 2.31, "-3": 2.43}, "formation_energy_with_fermi_level_in_mid_gap_eV": 1.56, "growth_for_these_energies": {"favours_the_defect": "most", "chemical_potentials_from_elements_at_0_K_eV": {"Tb": -2.79}, "in_equilibrium_with": ["elemental Cu", "solid TbCuSb₂ from the Materials Project"]}, "opposite_growth": {"chemical_potentials_from_elements_at_0_K_eV": {"Tb": -2.7}, "in_equilibrium_with": ["elemental Cu", "solid TbSb from the Materials Project"], "adds_to_formation_energy_eV": 0.1}}, "ground_state": {"method": "r²SCAN", "program": "our DFT code", "energy_above_hull_meV_per_atom": 0, "magnetic_order_without_4f_moments": "none"}, "notes_on_the_results": {"notes": ["Aligned by the mean electrostatic potential, HSE06's valence-band top lies 0.16 eV below r²SCAN's, and its conduction-band bottom 0.01 eV above r²SCAN's, whose gap is 0.41 eV with the supercell's settings. These values leave out spin–orbit coupling, which narrows the ground state's gap by 0.10 eV. The 4f electrons of Tb are held in the core, so any band edge, level or trapping that they would bring is left out. Unless it is said below, a deep level stays put while those edges move, so its depth changes by that edge's shift.", "The level (0/−1) is shallow: no deeper state of its hole was found by a search that began in PBEsol, and a hydrogen-like model with a calculated band mass of 0.72 free-electron masses binds it by roughly 0.013 eV. The level (−1/−2) is shallow: no deeper state of its hole was found by a search that began in PBEsol, and a hydrogen-like model with a calculated band mass of 0.72 free-electron masses binds it by roughly 0.053 eV. The level (−2/−3) is shallow: no deeper state of its hole was found by a search that began in PBEsol, and a hydrogen-like model with a calculated band mass of 0.72 free-electron masses binds it by roughly 0.12 eV.", "At a charge of −3, its 4 nearest Cu (at first 2.93 Å away) move about 0.05 Å inwards, and its 8 nearest Sb (at first 3.26 to 3.36 Å away) move by under 0.05 Å on average.", "With the Fermi level at the valence-band top, the formation energy is 3.31 eV at a charge of +1. By these runs that charge is never stable, and in a larger cell the defect may not keep it.", "The remaining notes are on the crystal's structure and ground state.", "The ground state's band edges weren't searched for again with spin–orbit coupling, so its gap with that may be too wide.", "Without spin–orbit coupling, a narrow gap in r²SCAN of a compound of Sb, Te, Hg or Tl can be too wide as well as too narrow."], "on_the_method": {"known_error": "This sort of defect wasn't checked systematically, but donors' levels deeper than 0.1 eV were 0.4 eV from measured ones on average, and anion vacancies' 0.6 eV; formation energies were 0.5 eV off for Schottky and Frenkel pairs, nearly all in halides, and a like calculation of neutral oxygen vacancies was 0.8 eV off."}}, "run_times": {"this_property": ["Our DFT code, r²SCAN single point (20 atoms, 3×3×3 k-mesh): 27 s on 4 vCPUs (Intel Xeon).", "Our DFT code, HSE06 single point with band energies (20 atoms, 32 k-points, bands at 1 k-point): 5.8 min on 16 vCPUs (Intel Xeon).", "Our DFT code, r²SCAN single point with band energies (20 atoms, 4×4×4 k-mesh, bands at 4 k-points): 62 s on 4 vCPUs (Intel Xeon).", "Our DFT code, r²SCAN DFPT permittivity and Born charges with their ground state (20 atoms, 3×3×3 k-mesh): 4.4 min on 16 vCPUs (AMD EPYC).", "Our DFT code, r²SCAN DFPT Γ-point phonons with their ground state (20 atoms, 3×3×3 k-mesh): 13 min on 16 vCPUs (AMD EPYC).", "pydefect, finite-size charge corrections, 22 runs: 2 to 4 s each on 4 vCPUs, summing to 53 s.", "Its runs, timed or not, include those on the perfect crystal, and any on an element, but not those behind its hull of competing phases."]}}